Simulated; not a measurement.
{"formula": "GaAlN2", "space_group": "P-4m2", "property": "point defect", "of": {"defect": "Si on Ga's site"}, "method": {"name": "r²SCAN supercell at one k-point, searched from several starting structures in PBEsol, corrected for its size, and set against HSE06's band edges", "program": "VASP 6.6.1, with our DFT code for the band edges and the permittivity, and pydefect 0.10.1 for the correction"}, "notes": ["Charges from +1 to −1 were calculated, in a supercell of 72 atoms whose images lie 9.9 Å apart. There, at one mean-value k-point, away from Γ, VASP relaxed nine defect structures with PBEsol, and then, with r²SCAN, the best at each charge that the defect held. A relaxation stops, often at its first step in the second functional, once it is predicted to gain under 4 meV more in the first or 8 meV in the second, and that gain is counted. One that runs out of steps may have up to 50 meV left. The size correction (after Kumagai and Oba) uses a static permittivity of 8.8 to 8.9 by axis.", "The remaining notes are on the crystal's structure and ground state.", "The gap in r²SCAN is typically 20 to 30% too narrow, by our tests."], "caution": "Some of these results are doubtful; see the notes after them.", "structure": {"cell": {"a": 3.139, "c": 4.423}, "sites": [["Ga", "1a", 0, 0, 0], ["Al", "1c", 0.5, 0.5, 0.5], ["N", "2g", 0, 0.5, 0.2609]], "relaxed_in": "r²SCAN", "starting_structure": "a calculated one from the Open Quantum Materials Database"}, "values": {"host_band_gap_eV": 4.17, "stable_charges": [1, 0], "transition_levels": [{"charges": "+1/0", "above_valence_band_eV": 4.12, "below_conduction_band_eV": 0.05, "kind": "shallow donor"}], "formation_energy_with_fermi_level_at_valence_band_top_eV": {"+1": -2.53, "0": 1.59}, "formation_energy_with_fermi_level_in_mid_gap_eV": -0.45, "growth_for_these_energies": {"favours_the_defect": "most", "chemical_potentials_from_elements_at_0_K_eV": {"Si": -1.25, "Ga": 0.0}, "in_equilibrium_with": ["the phases into which the crystal would decompose, in its place", "elemental Ga", "solid GaN from the Materials Project", "solid Si₃N₄ from the Materials Project"]}}, "ground_state": {"method": "r²SCAN", "program": "our DFT code", "energy_above_hull_meV_per_atom": 16, "magnetic_order": "none"}, "notes_on_the_results": {"notes": ["Aligned by the mean electrostatic potential, HSE06's valence-band top lies 0.62 eV below r²SCAN's, and its conduction-band bottom 0.18 eV above r²SCAN's, whose gap is 3.37 eV with the supercell's settings. Unless it is said below, a deep level stays put while those edges move, so its depth changes by that edge's shift.", "The level (+1/0) is shallow: no deeper state of its electron was found by a search that began in PBEsol, and a hydrogen-like model with a calculated band mass of 0.27 free-electron masses binds it by roughly 0.046 eV.", "At a charge of +1, it has 4 N at 1.77 Å, where Ga had 4 N at 1.95 Å.", "These energies put the crystal 16 meV per atom above its competing phases of other formulas, which is within the functional's error, so it is taken as level with them, which narrows the chemical potentials' range or fixes them.", "With the Fermi level at the valence-band top, the formation energy is 7.08 eV at a charge of −1. By these runs that charge is never stable, and in a larger cell the defect may not keep it.", "N₂ is taken as no richer than at 1000 K and 1 bar, and all else is at 0 K. With the Fermi level less than 2.53 eV above the valence-band top its energy is below zero, so it would form until it had pushed the Fermi level back.", "Only the nearest neighbours are listed, so longer bonds may be left out. HSE06 often makes so wide a gap too narrow, by a few tenths of an eV or, in the widest, by over 2 eV, so levels may lie further from one edge or both than is given, and one just inside the true gap may be missed. The edges' error also passes into the formation energies of charged states, and of those with a shallow or localised carrier.", "The remaining notes are on the crystal's structure and ground state.", "Another structure of this formula, one from the Materials Project in space group P3m1, lies 8 meV per atom below the crystal."], "on_the_method": {"known_error": "Twenty donors' levels were 0.15 eV from measured ones on average, but the seven deeper than 0.1 eV were 0.4 off and the worst 1.4; formation energies were 0.5 eV off for Schottky and Frenkel pairs, nearly all in halides, and a like calculation of neutral oxygen vacancies was 0.8 eV off."}}, "run_times": {"this_property": ["Our DFT code, r²SCAN single point (4 atoms, 192 k-points): 4 s on 4 vCPUs (Intel Xeon).", "Our DFT code, HSE06 single point with band energies (4 atoms, 108 k-points, bands at 1 k-point): 6 s on 16 vCPUs (Intel Xeon).", "Our DFT code, r²SCAN single point with band energies (4 atoms, 567 k-points, bands at 4 k-points): 5 s on 4 vCPUs (Intel Xeon).", "Our DFT code, r²SCAN DFPT Γ-point phonons, permittivity and Born charges with their ground state (4 atoms, 192 k-points, further k-points of its own for the field's response): 11 s on 4 vCPUs (AMD EPYC).", "pydefect, finite-size charge corrections, 8 runs: 2 s each on 4 vCPUs, summing to 16 s.", "Its runs, timed or not, include those on the perfect crystal, and any on an element, but not those behind its hull of competing phases."]}}